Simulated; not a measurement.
{"formula": "CsHoMgCl6", "space_group": "P312", "property": "orbital make-up of the electronic states", "method": {"name": "r²SCAN+rVV10, with Löwdin's projections of the states", "program": "our DFT code", "known_error": "In our tests on 61 crystals, our DFT code and VASP agreed within 0.05 eV on a centre and 1 point on a share nine times in ten, but another choice of orbitals often changes a share by 10 to 60% of itself, and typically moves a centre by 0.1 eV, or by 0.3 for an early metal's d and 0.7 for a metal's p."}, "notes": ["Our DFT code projects the states on free atoms' orbitals, made orthogonal by Löwdin's method, and our own script averages over energy, so counts and shares are approximate.", "A shell's centre is the mean energy of the middle 80% of its filled states, over all its element's atoms, and its marks are the means around their 10% and 90% points. Its count includes its share of the bonds, so a formally empty shell has one too.", "Energies are from the valence-band top, and states are counted down to −17 eV. A shell may have gaps between its marks, so its centre is a mean and needn't be a level. Weight in a distant band can pull a mark far out, and the centre too.", "The shares of the highest filled and the lowest empty state are means over any states that are degenerate with them. Those within 0.3 eV can differ, since a flatter band nearby can outweigh that state.", "The rest of the states lies in shells that aren't named, such as most elements' outer s, or in no orbital, as between the atoms. Most metals' empty p shells aren't projected on, so their neighbours' counts and shares take in part of that weight.", "The empty d shell of Cs isn't projected on, so the other atoms' shares take in part of that weight.", "The d shell of Ho is wide enough to take in part of the neighbours' states, so its weight in the filled states can be too high.", "These states are calculated without spin–orbit coupling, which would split Cs 5p.", "The remaining notes are on the crystal's structure and ground state.", "Ho is calculated as trivalent, with its 4f electrons held in the core, so their moment and levels are left out. Its PAW file is pslibrary's, regenerated with an added f projector that was set by agreement with VASP.", "The gap in r²SCAN+rVV10 is usually too narrow, but the 4f levels that are left out, above all Pr's and Tb's, can really lie inside a wide gap, and make the real one narrower still."], "values": {"filled_shells": {"Cs 5p": {"electrons_per_atom": 6.0, "centre_eV": -5.51, "lower_mark_eV": -5.5, "upper_mark_eV": -5.2}, "Ho 5d": {"electrons_per_atom": 1.7, "centre_eV": null, "lower_mark_eV": null, "upper_mark_eV": -0.7}, "Cl 3p": {"electrons_per_atom": 5.6, "centre_eV": -0.97, "lower_mark_eV": -2.2, "upper_mark_eV": -0.1}}, "shares_within_0.3_eV_of_the_valence_band_top_percent": {"Cl 3p": 98, "Ho 5d": 1, "the rest": 1}, "shares_within_0.3_eV_of_the_conduction_band_bottom_percent": {"Ho 5d": 78, "Cl 3p": 8, "the rest": 13}, "shares_of_the_highest_filled_state_percent": {"Cl 3p": 99, "the rest": 1}, "shares_of_the_lowest_empty_state_percent": {"Ho 5d": 61, "Cl 3p": 4, "the rest": 35}}, "structure": {"cell": {"a": 6.662, "c": 7.664}, "sites": [["Cs", "1a", 0, 0, 0], ["Ho", "1d", "1/3", "2/3", 0.5], ["Mg", "1f", "2/3", "1/3", 0.5], ["Cl", "6l", 0.3792, 0.0126, 0.3083]], "relaxed_in": "r²SCAN+rVV10", "starting_structure": "a calculated one from the Alexandria database"}, "ground_state": {"method": "r²SCAN+rVV10", "program": "our DFT code", "energy_above_hull_meV_per_atom": 39, "magnetic_order_without_4f_moments": "none"}, "notes_on_the_results": {"notes": ["Part of Ho 5d lies far down, among the s bands, which pull its lower mark down to −13.2 eV, and can pull its centre too, which comes out at −3.28 eV, so neither is given as a value.", "The highest energy at which Cs 5p holds most of the states is −5.44 eV, and the next band begins 2.60 eV above that."]}, "run_times": {"this_property": ["Our DFT code, r²SCAN+rVV10 single point with density of states (9 atoms, 100 k-points, 800-point k-mesh for the density of states): 26 s on 16 vCPUs (Intel Xeon)."]}}